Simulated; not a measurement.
{"material": "amorphous Ga₂Si₂O₇ on Si", "family": "amorphous insulators on silicon, germanium and other cubic channels", "design": {"channel": "Si", "host": "Ga", "guest": "Si", "share": 0.5, "nitrogen": 0}, "what": "one periodic stack of amorphous Ga₂Si₂O₇ and Si(001), with two interfaces", "formula": "Ga24O100Si112", "method": "A stack is periodic, with two abrupt interfaces on Si(001), and has no native oxide, interlayer, hydrogen or fixed charge. The insulator has just enough extra anions to take the electrons of the faces' cut bonds. The insulator was melted and quenched between the faces by the learned potential PET-MAD, with every mass set to 25 u, under restraints that keep the channel whole, its back bonds free of anions, the anions apart and the film unpolarised. Then r²SCAN relaxed it for up to about eight steps at one k-point, with the channel's inner planes held, and lined up the two sides by the potentials at their atoms. The insulator's edges are medians over 6 cells of the glass alone, which PET-MAD quenched and r²SCAN relaxed. They are from PBE0 with 1/ε∞ of exact exchange, in one snapshot of PET-MAD's zero-point and 300 K vibrations. The channel's edges are HSE06's at r²SCAN's lattice, with the valence edge raised as spin–orbit coupling raises r²SCAN's. The code is our DFT code, but for the channel's lattice and spin–orbit shift and the glass's ε∞, which are VASP's.", "check_against_measurements": {"summary": "This method failed its check, against internal photoemission from one group on 12 channels and photoemission from seven groups on silicon. Between channels, a change in the insulator's conduction edge over the channel's valence edge was 0.68 eV off (root mean square), where 0.5 was allowed and predicting no change gives 0.70. A change of insulator was 0.69 eV off for electrons, against 0.64, and 0.87 for holes, against 0.92. Without silica, both were about twice as far off as predicting no change. Against internal photoemission, the conduction edges of insulators other than silica lay 0.5 eV too low on silicon, on average, and 0.5 eV too high on germanium. Barriers for holes were 0.7 eV too high on average, and Al₂O₃'s and HfO₂'s on silicon 0.9 to 2.3 eV too high. Nine of the alloy channels weren't compared, SiGe among them. The channel's gap, which the barrier for electrons subtracts, is unchecked, as are the density, the permittivity and the bonds.", "properties": {}}, "caveats": ["The potential feels no long-range field, and it sets where the ions near the interface end up, and so the interface's dipole. Melting eight pairs again in r²SCAN moved their mean barriers by up to 0.7 eV, and the standard errors leave that out.", "A stack has a gap if r²SCAN gives it over 0.3 eV at its one k-point. The others are averaged in, and the mean is unsound if they are the majority.", "By our own rule, a cell is partly crystallised if its cations' strongest Bragg peak is over half a perfect crystal's. Glassy ones have 0.15 to 0.4 of it, and some lie between.", "The hybrid's gaps of these glasses can miss those of real films by about 2 eV either way. Silica's is 9.9 eV against a measured 8.9 (Afanas'ev and Stesmans, 2000)."], "against_photoemission": "This very pair wasn't compared. In the check's Si₀.₆Hf₀.₄O₂ on Si, the insulator's conduction edge over the channel's valence edge is 0.28 eV above one group's measured value, and the barrier for holes is 1.22 eV above one group's measured value. In the check's SiO₂ on Si, the insulator's conduction edge over the channel's valence edge is 0.11 eV below the median of 3 series of measurements (whose values span 0.2 eV), and the barrier for holes is 1.13 eV above the median of 5 series of measurements (whose values span 0.5 eV). This design may miss by another amount.", "this_stack": {"electron_barrier_ev": null, "hole_barrier_ev": null, "r2scan_gap_at_one_k_point_ev": 0.16}, "mean_of_all_stacks": {"electron_barrier_ev": null, "hole_barrier_ev": null, "percent_with_a_gap": 40.0}, "partly_crystallised": false, "strongest_bragg_peak_of_the_cations": 0.185, "mean_atom_of_the_channel_faces": {"bonds_to_insulator_anions": 2.0, "bonds_to_insulator_cations": 0.0, "bonds_along_the_face": 0.0, "share_with_under_four_bonds": 0.0}, "largest_force_left_ev_angstrom": 0.117, "quench_ps": 13.8, "structure_from_learned_potential": {"lattice_angstrom": [[10.88, 0.0, 0.0], [0.0, 10.88, 0.0], [0.0, 0.0, 33.628]], "sites_fractional": [["Si", 0.0196, 0.0073, 0.4045], ["Si", 0.2271, 0.2111, 0.4062], ["Si", 0.9842, 0.4761, 0.4069], ["Si", 0.2818, 0.7597, 0.4075], ["Si", 0.4668, 0.9867, 0.4063], ["Si", 0.769, 0.2779, 0.4078], ["Si", 0.5309, 0.4991, 0.4044], ["Si", 0.7142, 0.7238, 0.4033], ["Si", 0.1252, 0.3663, 0.3668], ["Si", 0.3659, 0.1176, 0.3616], ["Si", 0.1318, 0.8657, 0.3658], ["Si", 0.383, 0.6154, 0.3662], ["Si", 0.6365, 0.3726, 0.3605], ["Si", 0.8719, 0.1229, 0.3679], ["Si", 0.6123, 0.8743, 0.3653], ["Si", 0.8741, 0.6226, 0.3667], ["Si", 0.9971, 0.2465, 0.325], ["Si", 0.2449, 0.9935, 0.3222], ["Si", 0.9992, 0.7478, 0.3254], ["Si", 0.2488, 0.4965, 0.3259], ["Si", 0.4987, 0.2477, 0.3242], ["Si", 0.7466, 0.9985, 0.3259], ["Si", 0.4961, 0.7467, 0.3235], ["Si", 0.7549, 0.5031, 0.3223], ["Si", 0.125, 0.125, 0.2831], ["Si", 0.375, 0.375, 0.2831], ["Si", 0.125, 0.625, 0.2831], ["Si", 0.375, 0.875, 0.2831], ["Si", 0.625, 0.125, 0.2831], ["Si", 0.875, 0.375, 0.2831], ["Si", 0.625, 0.625, 0.2831], ["Si", 0.875, 0.875, 0.2831], ["Si", 0.0, 0.0, 0.2426], ["Si", 0.25, 0.25, 0.2426], ["Si", 0.0, 0.5, 0.2426], ["Si", 0.25, 0.75, 0.2426], ["Si", 0.5, 0.0, 0.2426], ["Si", 0.75, 0.25, 0.2426], ["Si", 0.5, 0.5, 0.2426], ["Si", 0.75, 0.75, 0.2426], ["Si", 0.125, 0.375, 0.2022], ["Si", 0.375, 0.125, 0.2022], ["Si", 0.125, 0.875, 0.2022], ["Si", 0.375, 0.625, 0.2022], ["Si", 0.625, 0.375, 0.2022], ["Si", 0.875, 0.125, 0.2022], ["Si", 0.625, 0.875, 0.2022], ["Si", 0.875, 0.625, 0.2022], ["Si", 0.0, 0.25, 0.1618], ["Si", 0.25, 0.0, 0.1618], ["Si", 0.0, 0.75, 0.1618], ["Si", 0.25, 0.5, 0.1618], ["Si", 0.5, 0.25, 0.1618], ["Si", 0.75, 0.0, 0.1618], ["Si", 0.5, 0.75, 0.1618], ["Si", 0.75, 0.5, 0.1618], ["Si", 0.125, 0.125, 0.1213], ["Si", 0.375, 0.375, 0.1213], ["Si", 0.125, 0.625, 0.1213], ["Si", 0.375, 0.875, 0.1213], ["Si", 0.625, 0.125, 0.1213], ["Si", 0.875, 0.375, 0.1213], ["Si", 0.625, 0.625, 0.1213], ["Si", 0.875, 0.875, 0.1213], ["Si", 0.0, 0.9991, 0.0808], ["Si", 0.2562, 0.2479, 0.0821], ["Si", 0.9999, 0.4996, 0.081], ["Si", 0.2567, 0.7486, 0.0791], ["Si", 0.4992, 0.9973, 0.0792], ["Si", 0.75, 0.2544, 0.082], ["Si", 0.4994, 0.502, 0.0801], ["Si", 0.7562, 0.7459, 0.0799], ["Si", 0.139, 0.3816, 0.0443], ["Si", 0.3749, 0.1285, 0.0387], ["Si", 0.1282, 0.8757, 0.0404], ["Si", 0.3861, 0.6273, 0.0359], ["Si", 0.6302, 0.3815, 0.041], ["Si", 0.8802, 0.1362, 0.0426], ["Si", 0.6314, 0.87, 0.04], ["Si", 0.8805, 0.6207, 0.0375], ["Si", 0.0248, 0.2511, 0.0052], ["Si", 0.2174, 0.0312, 0.001], ["Si", 0.036, 0.7235, 0.0006], ["Si", 0.2428, 0.5108, 0.9983], ["Si", 0.5292, 0.2354, 0.002], ["Si", 0.737, 0.0258, 0.0057], ["Si", 0.5339, 0.733, 0.9941], ["Si", 0.7336, 0.5165, 0.996], ["O", 0.3626, 0.3004, 0.6772], ["O", 0.6255, 0.1217, 0.998], ["O", 0.91, 0.9273, 0.772], ["Ga", 0.9526, 0.2324, 0.667], ["Si", 0.2292, 0.6868, 0.692], ["O", 0.982, 0.6816, 0.7835], ["O", 0.0712, 0.1393, 0.5902], ["O", 0.687, 0.1551, 0.9116], ["O", 0.0497, 0.531, 0.4466], ["O", 0.9875, 0.905, 0.6259], ["Ga", 0.5084, 0.4628, 0.8574], ["O", 0.5122, 0.3121, 0.7482], ["Si", 0.7901, 0.8556, 0.8736], ["O", 0.2596, 0.7073, 0.827], ["Si", 0.3495, 0.002, 0.5919], ["O", 0.9791, 0.5624, 0.9288], ["Ga", 0.5773, 0.2819, 0.9102], ["O", 0.3093, 0.4516, 0.7501], ["O", 0.4113, 0.3524, 0.89], ["O", 0.8541, 0.7377, 0.8938], ["O", 0.5569, 0.2706, 0.5959], ["O", 0.8295, 0.4192, 0.6023], ["O", 0.4985, 0.7402, 0.8032], ["O", 0.4587, 0.2593, 0.5074], ["O", 0.2768, 0.6974, 0.6073], ["Si", 0.8897, 0.8595, 0.5926], ["O", 0.0006, 0.7763, 0.5692], ["O", 0.9358, 0.3858, 0.7745], ["Si", 0.8144, 0.0684, 0.531], ["O", 0.8787, 0.3762, 0.4197], ["O", 0.7588, 0.8451, 0.8286], ["O", 0.6433, 0.3898, 0.8761], ["O", 0.0529, 0.5355, 0.6045], ["O", 0.3744, 0.8729, 0.4208], ["O", 0.3097, 0.1379, 0.612], ["Si", 0.921, 0.4263, 0.935], ["O", 0.535, 0.7072, 0.6181], ["Ga", 0.2014, 0.8563, 0.8638], ["O", 0.5011, 0.4867, 0.8025], ["O", 0.4834, 0.7999, 0.9553], ["O", 0.8363, 0.9703, 0.5673], ["O", 0.7855, 0.2252, 0.7384], ["O", 0.1078, 0.2941, 0.8324], ["O", 0.1825, 0.2146, 0.5237], ["O", 0.5274, 0.558, 0.7333], ["O", 0.2218, 0.9357, 0.5789], ["Si", 0.4544, 0.4424, 0.7587], ["O", 0.2081, 0.0135, 0.8817], ["Ga", 0.2121, 0.5292, 0.6179], ["O", 0.1622, 0.0394, 0.6621], ["O", 0.1106, 0.1343, 0.9931], ["O", 0.9439, 0.1404, 0.5246], ["Si", 0.9485, 0.4653, 0.5782], ["Ga", 0.4674, 0.1998, 0.7105], ["O", 0.6342, 0.6237, 0.9836], ["Ga", 0.2911, 0.3073, 0.4964], ["O", 0.4505, 0.6116, 0.8709], ["O", 0.888, 0.8325, 0.6981], ["O", 0.123, 0.8895, 0.8107], ["Si", 0.2876, 0.3554, 0.9176], ["Ga", 0.7046, 0.3266, 0.6195], ["O", 0.137, 0.7816, 0.6668], ["Ga", 0.4882, 0.8911, 0.9102], ["O", 0.4018, 0.9053, 0.6257], ["Ga", 0.642, 0.5112, 0.6937], ["Ga", 0.023, 0.9224, 0.6817], ["O", 0.1771, 0.4197, 0.8934], ["O", 0.967, 0.93, 0.4424], ["O", 0.4527, 0.0346, 0.56], ["Si", 0.0518, 0.9734, 0.7786], ["O", 0.9438, 0.3528, 0.8937], ["Ga", 0.4412, 0.3477, 0.6298], ["Si", 0.9851, 0.7073, 0.9159], ["O", 0.7891, 0.9838, 0.4919], ["O", 0.5084, 0.2951, 0.9594], ["O", 0.387, 0.8363, 0.8692], ["O", 0.6224, 0.6133, 0.4189], ["O", 0.2535, 0.4687, 0.4882], ["Ga", 0.5237, 0.2432, 0.4556], ["O", 0.1151, 0.2692, 0.6506], ["Si", 0.9813, 0.685, 0.5296], ["Ga", 0.8671, 0.0758, 0.743], ["O", 0.7596, 0.8013, 0.4415], ["O", 0.7893, 0.9904, 0.962], ["O", 0.4897, 0.4054, 0.4383], ["Si", 0.75, 0.0284, 0.9172], ["Si", 0.4076, 0.714, 0.8397], ["O", 0.6926, 0.2435, 0.4465], ["O", 0.1187, 0.1122, 0.4187], ["Ga", 0.9092, 0.5349, 0.8032], ["O", 0.7262, 0.0027, 0.7204], ["O", 0.9875, 0.3394, 0.9683], ["Si", 0.7456, 0.8567, 0.7073], ["O", 0.3694, 0.7193, 0.6772], ["Ga", 0.537, 0.175, 0.5494], ["O", 0.7592, 0.6113, 0.8018], ["Ga", 0.1477, 0.7223, 0.7865], ["Si", 0.0552, 0.2115, 0.5473], ["Si", 0.4005, 0.7579, 0.6314], ["O", 0.6616, 0.9045, 0.9001], ["O", 0.9411, 0.3681, 0.6975], ["O", 0.2067, 0.5392, 0.6765], ["O", 0.2584, 0.9859, 0.9574], ["O", 0.9058, 0.7699, 0.4994], ["Si", 0.2896, 0.0687, 0.9171], ["O", 0.5913, 0.4005, 0.6557], ["O", 0.2905, 0.4367, 0.9593], ["Ga", 0.2393, 0.386, 0.7046], ["O", 0.3318, 0.4319, 0.6015], ["Ga", 0.0757, 0.2755, 0.7811], ["O", 0.7772, 0.7717, 0.6052], ["O", 0.3041, 0.2462, 0.445], ["O", 0.7477, 0.4668, 0.7331], ["O", 0.86, 0.9831, 0.8876], ["Ga", 0.6059, 0.6392, 0.7777], ["O", 0.123, 0.9588, 0.736], ["O", 0.1428, 0.6213, 0.99], ["O", 0.655, 0.846, 0.6691], ["O", 0.3679, 0.0791, 0.7272], ["O", 0.0157, 0.5179, 0.8432], ["O", 0.1586, 0.2552, 0.7331], ["O", 0.906, 0.5665, 0.5442], ["O", 0.009, 0.1177, 0.7822], ["Ga", 0.1424, 0.8212, 0.6088], ["O", 0.7192, 0.6188, 0.6624], ["O", 0.9571, 0.0847, 0.696], ["O", 0.7851, 0.2074, 0.6508], ["O", 0.0119, 0.3512, 0.5555], ["O", 0.7009, 0.1563, 0.5399], ["O", 0.2115, 0.7001, 0.7384], ["Ga", 0.8319, 0.7733, 0.7856], ["O", 0.1137, 0.6507, 0.512], ["O", 0.7081, 0.7688, 0.7456], ["Ga", 0.2121, 0.092, 0.714], ["Si", 0.856, 0.8734, 0.4692], ["O", 0.4375, 0.0508, 0.9122], ["Si", 0.1681, 0.5772, 0.4734], ["O", 0.5085, 0.0773, 0.441], ["O", 0.2354, 0.6842, 0.4465], ["Si", 0.1672, 0.1481, 0.6271], ["Si", 0.0608, 0.3935, 0.8646], ["O", 0.785, 0.4493, 0.9554], ["O", 0.2577, 0.2118, 0.9271], ["Si", 0.8485, 0.3629, 0.7341], ["Ga", 0.6729, 0.1491, 0.6914], ["O", 0.9843, 0.7786, 0.9591], ["Si", 0.6716, 0.7328, 0.6374], ["O", 0.099, 0.7538, 0.8905]]}, "structure_after_r2scan": {"lattice_angstrom": [[10.88, 0.0, 0.0], [0.0, 10.88, 0.0], [0.0, 0.0, 33.628]], "sites_fractional": [["Si", 0.02, 0.0088, 0.4047], ["Si", 0.2271, 0.2128, 0.4058], ["Si", 0.9822, 0.4768, 0.407], ["Si", 0.2801, 0.7605, 0.408], ["Si", 0.4659, 0.9871, 0.4068], ["Si", 0.7672, 0.2784, 0.4081], ["Si", 0.5309, 0.5009, 0.4045], ["Si", 0.715, 0.7251, 0.4029], ["Si", 0.1247, 0.3682, 0.3666], ["Si", 0.3669, 0.1189, 0.3613], ["Si", 0.1306, 0.8657, 0.3658], ["Si", 0.3812, 0.6166, 0.3661], ["Si", 0.635, 0.3722, 0.3602], ["Si", 0.8713, 0.1237, 0.3677], ["Si", 0.6129, 0.8764, 0.3652], ["Si", 0.8744, 0.6233, 0.3663], ["Si", 0.9971, 0.2471, 0.3254], ["Si", 0.2451, 0.9934, 0.3229], ["Si", 0.9994, 0.7478, 0.3252], ["Si", 0.2488, 0.4969, 0.3259], ["Si", 0.4987, 0.2477, 0.3241], ["Si", 0.747, 0.9991, 0.3259], ["Si", 0.4965, 0.7474, 0.3242], ["Si", 0.7545, 0.5028, 0.3228], ["Si", 0.125, 0.125, 0.2831], ["Si", 0.375, 0.375, 0.2831], ["Si", 0.125, 0.625, 0.2831], ["Si", 0.375, 0.875, 0.2831], ["Si", 0.625, 0.125, 0.2831], ["Si", 0.875, 0.375, 0.2831], ["Si", 0.625, 0.625, 0.2831], ["Si", 0.875, 0.875, 0.2831], ["Si", 0.0, 0.0, 0.2426], ["Si", 0.25, 0.25, 0.2426], ["Si", 0.0, 0.5, 0.2426], ["Si", 0.25, 0.75, 0.2426], ["Si", 0.5, 0.0, 0.2426], ["Si", 0.75, 0.25, 0.2426], ["Si", 0.5, 0.5, 0.2426], ["Si", 0.75, 0.75, 0.2426], ["Si", 0.125, 0.375, 0.2022], ["Si", 0.375, 0.125, 0.2022], ["Si", 0.125, 0.875, 0.2022], ["Si", 0.375, 0.625, 0.2022], ["Si", 0.625, 0.375, 0.2022], ["Si", 0.875, 0.125, 0.2022], ["Si", 0.625, 0.875, 0.2022], ["Si", 0.875, 0.625, 0.2022], ["Si", 0.0, 0.25, 0.1618], ["Si", 0.25, 0.0, 0.1618], ["Si", 0.0, 0.75, 0.1618], ["Si", 0.25, 0.5, 0.1618], ["Si", 0.5, 0.25, 0.1618], ["Si", 0.75, 0.0, 0.1618], ["Si", 0.5, 0.75, 0.1618], ["Si", 0.75, 0.5, 0.1618], ["Si", 0.125, 0.125, 0.1213], ["Si", 0.375, 0.375, 0.1213], ["Si", 0.125, 0.625, 0.1213], ["Si", 0.375, 0.875, 0.1213], ["Si", 0.625, 0.125, 0.1213], ["Si", 0.875, 0.375, 0.1213], ["Si", 0.625, 0.625, 0.1213], ["Si", 0.875, 0.875, 0.1213], ["Si", 0.9982, 0.0007, 0.0808], ["Si", 0.254, 0.2494, 0.0821], ["Si", 0.9983, 0.5007, 0.0812], ["Si", 0.2547, 0.7498, 0.0792], ["Si", 0.4978, 0.9986, 0.0793], ["Si", 0.7484, 0.2554, 0.0821], ["Si", 0.4978, 0.5032, 0.0802], ["Si", 0.7543, 0.7472, 0.0801], ["Si", 0.1356, 0.3825, 0.0442], ["Si", 0.3713, 0.1285, 0.0386], ["Si", 0.125, 0.8765, 0.0402], ["Si", 0.3828, 0.628, 0.0359], ["Si", 0.627, 0.3816, 0.0411], ["Si", 0.8772, 0.137, 0.0423], ["Si", 0.6293, 0.8716, 0.0399], ["Si", 0.8772, 0.6209, 0.0377], ["Si", 0.0208, 0.2528, 0.0053], ["Si", 0.2129, 0.033, 0.0011], ["Si", 0.0313, 0.7244, 0.0009], ["Si", 0.2376, 0.5132, 0.9987], ["Si", 0.5243, 0.2364, 0.0025], ["Si", 0.7325, 0.0286, 0.0058], ["Si", 0.5304, 0.7344, 0.9951], ["Si", 0.7285, 0.5181, 0.9967], ["O", 0.3523, 0.308, 0.677], ["O", 0.6198, 0.1223, 0.997], ["O", 0.8986, 0.9329, 0.7718], ["Ga", 0.9405, 0.2378, 0.6664], ["Si", 0.2175, 0.6928, 0.6926], ["O", 0.9715, 0.6872, 0.7838], ["O", 0.0618, 0.1406, 0.5882], ["O", 0.6811, 0.1603, 0.9115], ["O", 0.046, 0.5346, 0.4464], ["O", 0.9768, 0.9107, 0.6257], ["Ga", 0.4985, 0.4654, 0.8581], ["O", 0.5014, 0.3177, 0.7471], ["Si", 0.7806, 0.8593, 0.8742], ["O", 0.2499, 0.7151, 0.8272], ["Si", 0.3379, 0.0067, 0.5922], ["O", 0.9707, 0.5649, 0.9287], ["Ga", 0.5699, 0.2856, 0.911], ["O", 0.3002, 0.4579, 0.7512], ["O", 0.4022, 0.3552, 0.8902], ["O", 0.8444, 0.7415, 0.8944], ["O", 0.5464, 0.2748, 0.5955], ["O", 0.8217, 0.4179, 0.6008], ["O", 0.4886, 0.7442, 0.8039], ["O", 0.4527, 0.2609, 0.5073], ["O", 0.2664, 0.7026, 0.6078], ["Si", 0.8806, 0.8631, 0.5925], ["O", 0.9923, 0.7771, 0.5702], ["O", 0.9256, 0.3926, 0.7734], ["Si", 0.8074, 0.071, 0.5299], ["O", 0.8768, 0.3768, 0.4194], ["O", 0.7491, 0.8484, 0.8291], ["O", 0.6343, 0.3933, 0.8764], ["O", 0.0438, 0.5374, 0.6042], ["O", 0.3732, 0.8733, 0.4204], ["O", 0.2971, 0.1428, 0.6117], ["Si", 0.9143, 0.4284, 0.9356], ["O", 0.5231, 0.7138, 0.6183], ["Ga", 0.1923, 0.8595, 0.8645], ["O", 0.4956, 0.489, 0.8028], ["O", 0.4784, 0.8016, 0.9562], ["O", 0.8314, 0.9727, 0.5658], ["O", 0.7739, 0.232, 0.7375], ["O", 0.0964, 0.299, 0.8318], ["O", 0.1745, 0.2167, 0.5219], ["O", 0.5166, 0.564, 0.7336], ["O", 0.2117, 0.9385, 0.5789], ["Si", 0.4461, 0.4473, 0.7592], ["O", 0.1996, 0.0168, 0.8815], ["Ga", 0.202, 0.5345, 0.6185], ["O", 0.1491, 0.0445, 0.6614], ["O", 0.1064, 0.1363, 0.9926], ["O", 0.9346, 0.1462, 0.523], ["Si", 0.941, 0.4669, 0.5775], ["Ga", 0.4577, 0.2034, 0.7097], ["O", 0.6307, 0.6256, 0.9835], ["Ga", 0.2863, 0.3089, 0.4961], ["O", 0.4385, 0.6134, 0.8708], ["O", 0.8752, 0.8397, 0.6976], ["O", 0.1123, 0.8958, 0.81], ["Si", 0.2783, 0.3583, 0.9176], ["Ga", 0.6936, 0.3323, 0.6192], ["O", 0.1251, 0.7864, 0.6671], ["Ga", 0.4798, 0.8951, 0.9117], ["O", 0.39, 0.9118, 0.6265], ["Ga", 0.6301, 0.5186, 0.6936], ["Ga", 0.0105, 0.9283, 0.6817], ["O", 0.1684, 0.4223, 0.893], ["O", 0.9673, 0.9324, 0.4426], ["O", 0.4418, 0.0384, 0.5603], ["Si", 0.0404, 0.9788, 0.778], ["O", 0.9347, 0.3558, 0.8938], ["Ga", 0.4312, 0.3536, 0.6296], ["Si", 0.9757, 0.7103, 0.9163], ["O", 0.7849, 0.9862, 0.4905], ["O", 0.5006, 0.2974, 0.96], ["O", 0.3787, 0.8387, 0.8707], ["O", 0.6233, 0.6146, 0.4178], ["O", 0.2493, 0.4702, 0.4873], ["Ga", 0.5195, 0.2448, 0.4557], ["O", 0.1005, 0.273, 0.6487], ["Si", 0.9764, 0.6871, 0.5302], ["Ga", 0.8556, 0.0821, 0.7433], ["O", 0.7613, 0.8021, 0.4408], ["O", 0.7846, 0.9947, 0.9617], ["O", 0.4907, 0.4086, 0.4388], ["Si", 0.7427, 0.0328, 0.9173], ["Si", 0.3978, 0.7189, 0.8405], ["O", 0.6887, 0.2435, 0.4462], ["O", 0.1198, 0.1131, 0.4181], ["Ga", 0.8991, 0.5405, 0.8034], ["O", 0.7139, 0.01, 0.7204], ["O", 0.9832, 0.3406, 0.9681], ["Si", 0.7333, 0.8634, 0.7076], ["O", 0.3579, 0.7253, 0.6777], ["Ga", 0.5287, 0.1766, 0.5497], ["O", 0.7491, 0.6157, 0.8013], ["Ga", 0.1364, 0.7288, 0.7873], ["Si", 0.0473, 0.215, 0.5459], ["Si", 0.3888, 0.7641, 0.6319], ["O", 0.6531, 0.9091, 0.9006], ["O", 0.9276, 0.3743, 0.6961], ["O", 0.1966, 0.5449, 0.6769], ["O", 0.2518, 0.9879, 0.9571], ["O", 0.9047, 0.7739, 0.4996], ["Si", 0.2812, 0.072, 0.9171], ["O", 0.5809, 0.4076, 0.6551], ["O", 0.2821, 0.4394, 0.9592], ["Ga", 0.2328, 0.3936, 0.7058], ["O", 0.3226, 0.4392, 0.6015], ["Ga", 0.0643, 0.2823, 0.7806], ["O", 0.7649, 0.7792, 0.605], ["O", 0.3042, 0.2496, 0.4444], ["O", 0.7363, 0.4734, 0.7325], ["O", 0.8512, 0.9873, 0.8871], ["Ga", 0.5953, 0.6439, 0.7784], ["O", 0.1105, 0.9649, 0.735], ["O", 0.1378, 0.6228, 0.9893], ["O", 0.643, 0.8516, 0.6693], ["O", 0.3542, 0.086, 0.7258], ["O", 0.0057, 0.5215, 0.843], ["O", 0.1471, 0.2633, 0.7323], ["O", 0.8984, 0.5691, 0.5437], ["O", 0.9986, 0.1239, 0.7811], ["Ga", 0.132, 0.8259, 0.6094], ["O", 0.708, 0.6242, 0.6617], ["O", 0.9437, 0.0911, 0.6956], ["O", 0.7718, 0.2119, 0.6503], ["O", 0.0063, 0.3553, 0.5541], ["O", 0.6914, 0.1554, 0.5391], ["O", 0.1987, 0.7048, 0.7388], ["Ga", 0.821, 0.7786, 0.7859], ["O", 0.1087, 0.6513, 0.5125], ["O", 0.6967, 0.7757, 0.7458], ["Ga", 0.1985, 0.0992, 0.7131], ["Si", 0.8553, 0.8759, 0.469], ["O", 0.4293, 0.0547, 0.912], ["Si", 0.1638, 0.5799, 0.4737], ["O", 0.5047, 0.0779, 0.4417], ["O", 0.232, 0.687, 0.4469], ["Si", 0.1536, 0.1517, 0.626], ["Si", 0.0508, 0.3971, 0.8648], ["O", 0.7784, 0.4495, 0.9561], ["O", 0.2482, 0.2148, 0.9267], ["Si", 0.8376, 0.3702, 0.7334], ["Ga", 0.6638, 0.1578, 0.6922], ["O", 0.978, 0.7803, 0.9596], ["Si", 0.66, 0.7394, 0.6373], ["O", 0.088, 0.7567, 0.8899]]}, "definitions": "The barrier for holes is the channel's valence edge less the insulator's, and that for electrons is the insulator's conduction edge less the channel's. By our own rule, the glass's valence edge passes over one filled level for every 20 anions, which in oxides usually puts it 0.2 to 0.7 eV under the highest, and with nitrogen can put it further. Its conduction edge passes over up to as many empty levels that are spread over fewer than ten atoms.", "notes_on_the_results": {"why_null": "Most of this design's stacks have no gap, so charge can cross their interfaces and pin the line-up. The mean barriers are left null, as are those of each stack with no gap."}, "run_times": ["r²SCAN and HSE06 on the channel's crystal in our DFT code (8 atoms): 26 s on 16 vCPUs (Intel Xeon).", "melt, quench and vibrations of the glass with PET-MAD, 6 runs (121 atoms): 2,472 to 2,570 s each on 4 vCPUs (AMD EPYC).", "r²SCAN relaxation of the glass in our DFT code, 6 runs (121 atoms): 271 to 536 s each on 16 vCPUs (AMD EPYC, Intel Xeon).", "levels of the glass in our DFT code, once with HSE06 and twice with dielectric-dependent PBE0, 6 runs (121 atoms): 306 to 722 s each on 16 vCPUs (AMD EPYC).", "melt and quench of the insulator on the channel with PET-MAD, 10 runs (236 atoms): 532 to 1,524 s each on 16 vCPUs (AMD EPYC, Intel Xeon).", "r²SCAN relaxation of the stack in our DFT code, 10 runs (236 atoms): 128 to 621 s each on 16 vCPUs (AMD EPYC, Intel Xeon)."]}